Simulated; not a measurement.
{"reaction": "[WCl₅(H₂O)] + Cl⁻ ⇌ [WCl₆]⁻ + H₂O", "what": "Binding of Cl⁻, to give W(V) with 6 × chloride, at a net charge of −1", "ligand": {"name": "chloride", "as_a_neutral_molecule": "HCl", "SMILES_without_its_movable_protons,_and_with_its_donors_numbered": "[Cl-:1]"}, "about": "An equilibrium in water at 25 °C and infinite dilution, of the sort that decides what wet etches, cleans and polishes dissolve and keep in solution. A complex here has one central atom, and is given in its lowest form found, with whatever number of bound waters that has. Ions and ligands are crossed to fill series, so many of these species would really precipitate, polymerise or react further, or form too slowly to be seen, and none of that is considered.", "series": ["Binding of Cl⁻, to give M(V) with 6 × chloride, at a net charge of −1", "Binding of L, with a charge of −1, to give W(V) with 6 × L, at a net charge of −1", "Binding of Cl⁻, to give W(V) with n × chloride, at a net charge of +5 − n"], "method": {"solvent": "There are two models of the water, both inside a continuum. The fuller one gives each solute 12 explicit outer waters, beyond any that are bound to its centre. The other has no outer waters. The continuum has no hydrogen bonds, and hydrates small or highly charged ions too weakly, so without outer waters a reaction that neutralises charge is often too favourable by many powers of ten.", "structures": "The learned potential OrbMol-v2, with a cheap continuum and corrections from DFT, searched the number of bound waters, the donors, the protons' places, the shape and the conformation. The lowest forms were then relaxed in B3LYP-D4 by PySCF, in C-PCM water with SMD's radii, with def2-SVP on H to F, def2-TZVP on heavier atoms (less the main groups' f functions), and diffuse functions on N, chalcogens and halogens. They were ranked by their free energy in ωB97M-V, the main method, less 8 kJ/mol for each bound water, which is our estimate of its gain from outer waters. The lowest was given outer waters, as were any close second and any likely form with one or two more bound waters, which may last only among outer ones. The lowest of those was then taken, by that method and the potential's vibrations, or by DFT's own where those were in doubt. It's used in every method. The model with no outer waters uses the form from which that cluster was begun, which needn't be its own lowest. Except under its clusters, a species is described below as it is with no outer waters.", "outer_waters": "The learned potential searched about 250 arrangements of the outer waters on that form, and B3LYP-D4 relaxed the whole of the likeliest cluster in which the solute keeps its protons and ligands. Its vibrations are from one-sided differences of DFT's forces, less the potential's estimate of their anharmonic error. A solute X has the chemical potential of X(H₂O)₁₂, less that of (H₂O)₁₂ at a twelfth of the liquid's concentration. One minimum so stands for the liquid's many arrangements. Bound waters may come off as it relaxes, which leaves more than 12 outer ones, and those further ones are subtracted at water's own chemical potential. The solute's conformation isn't searched again among the waters, so it may keep an inner hydrogen bond that they would really open. A free ligand, or an ion with only water's ligands, usually has the mean of two or three independent searches. Any CCSD(T) value with outer waters is ωB97M-V's, plus what CCSD(T) changes in the reaction without them, in which each proton is for this counted as H₃O⁺ less H₂O. There is none if a species has another form among the waters.", "free_energies": "All methods share the terms for nuclear motion: a rigid rotor with B3LYP-D4's unscaled harmonic vibrations, from differences of its forces, with Grimme's free-rotor entropy for modes under about 100 cm⁻¹. Small imaginary wavenumbers, which waters' nearly free turns often give, count as real. The terms include the spin's multiplicity and the symmetry number, which for a complex and its clusters is that of its donors on the nearest ideal polyhedron, halved if it's chiral and its ligand isn't. A linear complex has the whole molecule's, if that is larger. Other forms, conformers and orbital degeneracy aren't counted. Solutes are at 1 mol/L, and water is the pure liquid.", "stand_ins": "So it searched again, with a closed-shell element standing in for the centre, for the outer waters of [WCl₅(H₂O)], and for the forms and outer waters of [WCl₆]⁻. DFT relaxed both results with the real element, and the second was taken if it was clearly lower or a new form.", "energies": "Final energies are single points by PySCF, in the def2-TZVPD basis with density fitting, in SMD's continuum of water at 25 °C, with SMD18's radii for Br and I and at least 2 Å for each metal. Elements past Kr have def2's scalar-relativistic core potentials, and there is no other relativity, no spin–orbit coupling and no counterpoise correction. The second continuum is C-PCM, with 1.2 times the van der Waals radii (1.32 Å for H, and at least 2.4 Å for metals) and no surface tensions. The values in a vacuum are on the same structures. There most ions with two or more negative charges don't bind their last electrons, which only the basis holds in. Open shells are unrestricted. Several fillings of the centre's open shell were tried where its levels lie close.", "water": "With outer waters, a water molecule's chemical potential is the step from (H₂O)₁₂ to (H₂O)₁₃, by the means of about 16 searches of each. Without them, it's that of one molecule in the continuum, at 55.34 mol/L.", "properties": "Charges, spins and Wiberg's bond orders are of ωB97M-V's orbitals in SMD, in intrinsic atomic orbitals that are built on the free atoms' Hartree–Fock orbitals. The frontier levels are that calculation's too, where the lowest empty one is often a diffuse state, and the dipole is about the centre of mass.", "tests": "Of 464 species that were searched again with twice the starts, 13 came out over 14 kJ/mol lower with outer waters, which is 2.5 powers of ten in a constant, and 13 as much higher. The largest fall was 25 kJ/mol. Of 925 searches of outer waters on ions that had several, 1 ended over 25 kJ/mol above their middle one, or the lower of two. Such a stray is left out, but wouldn't be noticed in a complex with a ligand, which nearly always has only one. In 189 reactions with no outer waters, ωB97M-V/def2-QZVPPD was 2.9 kJ/mol from the main method on average (4.2% of their free energies' mean size). In 189 reactions with no outer waters, ωB97M-V by Psi4 was 0.9 kJ/mol from the main method on average (1.3% of their free energies' mean size).", "runs": "The runs below include those on rival forms, whose warnings needn't apply to the forms that are used."}, "doubts": ["Some of these results are doubtful; see the notes after them."], "no_value_with_outer_waters": "No cluster of [WCl₅(H₂O)] lasted in DFT: in 5 attempts, a hydroxide or hydronium ion split off.", "results": [{"model": "with no outer waters", "equation": "[WCl₅(H₂O)] + Cl⁻ ⇌ [WCl₆]⁻ + H₂O", "known_error": "Against 553 binding constants that were measured, or follow from measured constants, ωB97M-V's values with no outer waters were 9.3 powers of ten off on average (185% of their mean size), with a mean error of +9.3. The other methods' average misses were: PBE0-D3(BJ) 10.0, r²SCAN-D4 10.1, LC-ωPBE-D3(BJ) 10.4, CCSD(T) 9.1 (on 188). Between like-charged cases that differ only in the ion or the ligand, the 2741 changes were off by 121% of their measured mean size, and 93% of the 1754 of a power of ten or more had the right sign. Within one oxidation state, the 2708 changes were off by 120% of their measured mean size, and 93% of the 1736 of a power of ten or more had the right sign. The check of ωB97M-V, whose marks were 2 powers of ten, 50% and 85%, was missed. For the 270 with a ligand that we class, like this one, as binding by one donor, the mean error was +6.9, with a standard deviation of 5.1. For the 16 with this case's charges, the mean error was +8.7, with a standard deviation of 4.2. For the 39 with this ligand, the mean error was +8.3, with a standard deviation of 4.2. Too few have this ion to give an error for those.", "log₁₀ K of binding": {"ωB97M-V": 10.7, "PBE0-D3(BJ)": 11.8, "r²SCAN-D4": 11.6, "LC-ωPBE-D3(BJ)": 11.0}, "agreement": "The 4 methods agree in sign, and span 1.1, or 10% of ωB97M-V's value. They share the structures and the model of the water, whose errors aren't in that spread.", "in_another_continuum": {"ωB97M-V in C-PCM": 8.2}}], "free_energy's_parts_kJ_per_mol": {"ωB97M-V energy in a vacuum": -201.8, "ωB97M-V SMD solvation": 139.9, "B3LYP-D4 nuclear motion, with spin and symmetry": 0.8, "total with no outer waters": -61.2}, "species": [{"species": "[WCl₅(H₂O)]", "spin": "doublet", "spins_tried": ["doublet"], "ωB97M-V_⟨S²⟩": 0.755, "coordination_number": 6, "shape": "octahedral", "opposite_each_other": ["Cl and Cl", "Cl and Cl", "Cl and H₂O"], "bonds_to_the_centre": [{"donor": "Cl", "B3LYP-D4_lengths_Å": [2.302, 2.316, 2.316, 2.357, 2.357], "ωB97M-V_bond_orders": [0.96, 0.91, 0.91, 0.78, 0.78]}, {"donor": "H₂O", "B3LYP-D4_lengths_Å": [2.137], "ωB97M-V_bond_orders": [0.38]}], "ωB97M-V_charges_e": {"W": 1.41, "Cl, on average": -0.34, "H₂O": 0.26}, "ωB97M-V_spin_on_the_centre": 0.88, "most_positive_proton": {"on": "O", "ωB97M-V_charge_e": 0.463, "B3LYP-D4_bond_length_Å": 0.974}, "ωB97M-V_levels_eV": {"highest filled": -9.367, "lowest empty": -2.635}, "ωB97M-V_dipole_D": 8.25, "ωB97M-V_SMD_solvation_energy_kJ_per_mol": -62.8, "B3LYP-D4_zero_point_energy_kJ_per_mol": 80.3, "symmetry_number": 4, "searched": {"relaxations by the learned potential": 176, "constitutions ranked by DFT": 4, "forms that DFT began to relax": 6}}, {"species": "Cl⁻", "spin": "singlet", "ωB97M-V_most_negative_donor's_charge_e": -1.0, "ωB97M-V_levels_eV": {"highest filled": -8.9, "lowest empty": 2.17}, "ωB97M-V_dipole_D": 0.0, "ωB97M-V_SMD_solvation_energy_kJ_per_mol": -269.7, "B3LYP-D4_zero_point_energy_kJ_per_mol": 0.0, "symmetry_number": 1, "its_clusters_with_outer_waters": [{"hydrogen_bonds_given_to_the_outer_waters": 0, "hydrogen_bonds_taken_from_them": 4, "ωB97M-V_charge_on_them_e": -0.25, "ωB97M-V_chemical_potential_less_that_with_no_outer_waters_kJ_per_mol": -32.2}, {"hydrogen_bonds_given_to_the_outer_waters": 0, "hydrogen_bonds_taken_from_them": 4, "ωB97M-V_charge_on_them_e": -0.27, "ωB97M-V_chemical_potential_less_that_with_no_outer_waters_kJ_per_mol": -30.5}, {"hydrogen_bonds_given_to_the_outer_waters": 0, "hydrogen_bonds_taken_from_them": 4, "ωB97M-V_charge_on_them_e": -0.26, "ωB97M-V_chemical_potential_less_that_with_no_outer_waters_kJ_per_mol": -31.9}]}, {"species": "[WCl₆]⁻", "spin": "doublet", "spins_tried": ["doublet"], "ωB97M-V_⟨S²⟩": 0.755, "coordination_number": 6, "shape": "octahedral", "bonds_to_the_centre": [{"donor": "Cl", "B3LYP-D4_lengths_Å": [2.358, 2.358, 2.362, 2.362, 2.363, 2.363], "ωB97M-V_bond_orders": [0.8, 0.8, 0.79, 0.78, 0.78, 0.78]}], "ωB97M-V_charges_e": {"W": 1.35, "Cl, on average": -0.39}, "ωB97M-V_spin_on_the_centre": 0.88, "ωB97M-V_levels_eV": {"highest filled": -8.858, "lowest empty": -2.285}, "ωB97M-V_dipole_D": 0.01, "ωB97M-V_SMD_solvation_energy_kJ_per_mol": -161.8, "B3LYP-D4_zero_point_energy_kJ_per_mol": 17.9, "B3LYP-D4_symmetric_stretch_of_the_bonds_to_the_centre_cm⁻¹": 364, "symmetry_number": 24, "searched": {"relaxations by the learned potential": 352, "constitutions ranked by DFT": 4, "forms that DFT began to relax": 4}, "B3LYP-D4_harmonic_wavenumbers_cm⁻¹": "262i 173i 84 96 97 152 155 156 168 180 196 298 303 304 364", "B3LYP-D4_atoms_Å": "W 0.000 0.000 0.000; Cl 0.410 -2.319 -0.120; Cl 1.093 0.276 -2.075; Cl -0.410 2.318 0.120; Cl -2.061 -0.333 -1.107; Cl 2.060 0.334 1.108; Cl -1.094 -0.277 2.076", "its_clusters_with_outer_waters": [{"hydrogen_bonds_given_to_the_outer_waters": 0, "hydrogen_bonds_taken_from_them": 2, "ωB97M-V_charge_on_them_e": -0.08, "B3LYP-D4_bonds_to_the_centre_Å": {"Cl": [2.339, 2.34, 2.352, 2.356, 2.363, 2.415]}, "ωB97M-V_chemical_potential_less_that_with_no_outer_waters_kJ_per_mol": 26.1}], "the_first_cluster's_B3LYP-D4_atoms_Å": "W 0.000 0.000 0.000; Cl 1.447 -1.933 -0.067; Cl -0.218 -0.128 -2.326; Cl -1.405 1.890 0.076; Cl -1.869 -1.422 0.264; Cl 1.883 1.383 -0.267; Cl 0.243 0.036 2.327; O -1.368 -2.882 -4.549; H -1.077 -2.142 -5.102; H -0.627 -3.071 -3.921; O -3.355 -2.810 -2.623; H -3.221 -2.034 -2.057; H -2.704 -2.702 -3.355; O -2.003 -6.903 -3.284; H -2.040 -6.385 -4.122; H -1.096 -7.288 -3.261; O -2.147 -5.321 -5.565; H -1.519 -5.597 -6.249; H -1.837 -4.428 -5.279; O 2.170 -5.681 -3.049; H 2.664 -5.489 -3.861; H 1.518 -4.936 -2.945; O 0.579 -7.901 -3.067; H 1.202 -7.132 -3.125; H 0.892 -8.544 -3.720; O -0.485 -4.651 0.886; H -1.005 -4.758 0.054; H -0.042 -3.793 0.781; O 3.553 -5.556 -0.672; H 3.729 -4.619 -0.495; H 3.116 -5.570 -1.558; O -1.842 -4.866 -1.496; H -1.949 -5.644 -2.104; H -2.474 -4.180 -1.816; O 0.352 -3.742 -2.619; H -0.412 -4.174 -2.149; H 0.705 -3.099 -1.980; O 1.545 -6.529 0.994; H 2.267 -6.165 0.430; H 0.827 -5.854 0.952; O 0.504 -8.720 -0.364; H 0.541 -8.465 -1.311; H 0.881 -7.944 0.115"}], "notes_on_the_results": {"doubts": ["[WCl₆]⁻: It has an imaginary wavenumber of 262i cm⁻¹, which was counted as real, so it may not be a minimum."]}, "run_times": ["a search by a learned potential (OrbMol-v2, with a cheap continuum), with single points and forces by B3LYP-D4 in C-PCM water in PySCF, 2 runs (10 to 12 atoms): 141 to 173 s each on 8 vCPUs (AMD EPYC).", "relaxation of the likeliest forms by B3LYP-D4 in C-PCM water, in PySCF, 4 runs (7 to 10 atoms): 122 to 1,128 s each on 8 vCPUs (AMD EPYC, Intel Xeon).", "a search by a learned potential (OrbMol-v2, with a cheap continuum), with single points by B3LYP-D4 in C-PCM water in PySCF (3 atoms): 18 s on 8 vCPUs (AMD EPYC).", "relaxation of the likeliest forms by B3LYP-D4 in C-PCM water, in PySCF (3 atoms): 17 s on 4 vCPUs (AMD EPYC).", "vibrations by B3LYP-D4 in C-PCM water, in PySCF (3 atoms): 5 s on 4 vCPUs (AMD EPYC).", "def2-TZVPD single points in PySCF, in four functionals in SMD water, and in ωB97M-V also in C-PCM and a vacuum, 5 runs (1 to 9 atoms): 9 to 472 s each on 4 vCPUs (AMD EPYC).", "vibrations by B3LYP-D4 in C-PCM water, in PySCF, 2 runs (7 to 9 atoms): 184 to 983 s each on 16 vCPUs (AMD EPYC).", "a search of outer waters by a learned potential (OrbMol-v2, with a cheap continuum), 5 runs (37 to 45 atoms): 419 to 879 s each on 32 vCPUs (AMD EPYC, Intel Xeon).", "relaxation with outer waters by B3LYP-D4 in C-PCM water, in PySCF, 7 runs (37 to 45 atoms): 310 to 8,544 s each on 16 vCPUs (AMD EPYC, Intel Xeon).", "a search of outer waters by a learned potential (OrbMol-v2, with a cheap continuum), with a closed-shell stand-in for the centre, 2 runs (43 to 45 atoms): 725 to 910 s each on 32 vCPUs (AMD EPYC, Intel Xeon).", "single point by B3LYP-D4 in C-PCM water, in PySCF (1 atoms): 11 s on 4 vCPUs (AMD EPYC).", "vibrations with outer waters by B3LYP-D4 in C-PCM water, in PySCF, 6 runs (37 to 43 atoms): 642 to 1,836 s each on 32 vCPUs (AMD EPYC).", "def2-TZVPD single points in PySCF, in three functionals in SMD water, 3 runs (37 atoms): 535 to 639 s each on 8 vCPUs (AMD EPYC, Intel Xeon).", "a search by a learned potential (OrbMol-v2, with a cheap continuum and a closed-shell stand-in for the centre), with single points and forces by B3LYP-D4 in C-PCM water in PySCF (10 atoms): 177 s on 8 vCPUs (Intel Xeon).", "def2-TZVPD single points in PySCF, in three functionals in SMD water (43 atoms): 926 s on 16 vCPUs (AMD EPYC)."]}